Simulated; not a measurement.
{"material": "amorphous Zn₀.₇La₀.₃O₀.₈₄N₀.₂₁ on 4H-SiC", "family": "amorphous insulators on GaN and silicon carbide", "design": {"channel": "4H-SiC", "host": "Zn", "guest": "La", "share": 0.3, "nitrogen": 0.2}, "what": "one periodic stack of amorphous Zn₀.₇La₀.₃O₀.₈₄N₀.₂₁ and 4H-SiC(0001), with two interfaces", "formula": "La17Zn40C120H24N15O55Si120", "method": "Quenched from the melt with the learned potential PET-MAD, and partly relaxed in r²SCAN with the channel's inner planes held. The barriers use this stack's line-up, HSE06 edges for the channel, and dielectric-dependent PBE0 edges for the vibrating glass. The channel is two mirrored halves, whose backs are capped with hydrogen and face each other across a gap.", "check_against_measurements": {"summary": "Barriers for holes were compared with 18 photoemission values from three groups, mostly of simple oxides on GaN. A change of insulator within one group's values was 0.63 eV off, against 1.03 eV for predicting no change, but among the metal oxides alone it was hardly better than predicting no change. Barriers for electrons failed the same check (1.6 eV off, no better than no change), and oxynitrides, the interface's own dipole and the other properties are unchecked.", "properties": {"barrier for holes": {"bar": "missed, with an error in a change of 0.63 eV, where 0.5 was allowed and predicting no change gives 1.03", "least_change_taken_as_resolved": "0.65 eV"}}, "failed": {"barrier for electrons": "an error in a change of 1.63 eV, against a bar of 0.50 and 1.60 for predicting no change"}}, "known_limit": "Against 12 measured cases on GaN and SiC, ten of this method's conduction edges were within about 0.8 eV, as often high as low. MgO's was about 3 eV too low, and that of an oxide of Al and Ti 1.5 eV too high. So a change in the barrier for electrons between insulators was no better than predicting none.", "caveats": ["By our own rule, a cell is partly crystallised if its cations' strongest Bragg peak is over half a perfect crystal's. Glassy ones have 0.15 to 0.4 of it, and some lie between.", "The hybrid's gaps of these glasses can miss those of real films by about 2 eV either way. Silica's is 9.9 eV against a measured 8.9 (Afanas'ev and Stesmans, 2000), and MgO's barriers on GaN are 2.3 eV for holes and 0.1 for electrons, against a measured 1.2 and 2.8 (Supardan and colleagues, 2019)."], "quench_ps": 13.8, "partly_crystallised": false, "strongest_bragg_peak_of_the_cations": 0.165, "barriers_ev": {"electrons": -1.488, "holes": 1.379}, "r2scan_gap_at_one_k_point_ev": 0.737, "largest_force_left_ev_angstrom": 0.114, "structure_from_learned_potential": {"lattice_angstrom": [[9.228, 5.328, 0.0], [-9.228, 5.328, 0.0], [0.0, 0.0, 49.576]], "sites_fractional": [["Si", 0.9977, 0.501, 0.5537], ["Si", 0.1657, 0.8355, 0.552], ["Si", 0.9996, 0.0035, 0.5518], ["Si", 0.1683, 0.3341, 0.5549], ["Si", 0.3313, 0.6688, 0.5523], ["Si", 0.3348, 0.1692, 0.553], ["Si", 0.4991, 0.5012, 0.5533], ["Si", 0.6628, 0.8321, 0.5504], ["Si", 0.5034, 0.0021, 0.5529], ["Si", 0.666, 0.3372, 0.5532], ["Si", 0.833, 0.6702, 0.5517], ["Si", 0.8339, 0.1705, 0.5525], ["C", 0.1638, 0.6675, 0.5404], ["C", 0.335, 0.0011, 0.5406], ["C", 0.1675, 0.1687, 0.5402], ["C", 0.332, 0.5015, 0.5407], ["C", 0.498, 0.8346, 0.5392], ["C", 0.4999, 0.3349, 0.5402], ["C", 0.6665, 0.6673, 0.5393], ["C", 0.8319, 0.0023, 0.5399], ["C", 0.6671, 0.1701, 0.5404], ["C", 0.8331, 0.5027, 0.5402], ["C", 0.0001, 0.8362, 0.5397], ["C", 0.0016, 0.336, 0.5411], ["Si", 0.1658, 0.6664, 0.5021], ["Si", 0.3338, 0.0002, 0.5022], ["Si", 0.1671, 0.1675, 0.5022], ["Si", 0.3328, 0.4998, 0.5025], ["Si", 0.4993, 0.8334, 0.5016], ["Si", 0.4999, 0.3336, 0.5022], ["Si", 0.6663, 0.6662, 0.5016], ["Si", 0.8333, 0.0008, 0.5017], ["Si", 0.6666, 0.1673, 0.5021], ["Si", 0.8332, 0.5003, 0.5021], ["Si", 0.0001, 0.8338, 0.5017], ["Si", 0.0007, 0.334, 0.5025], ["C", 0.1667, 0.5, 0.4894], ["C", 0.3333, 0.8333, 0.4894], ["C", 0.1667, 1.0, 0.4894], ["C", 0.3333, 0.3333, 0.4894], ["C", 0.5, 0.6667, 0.4894], ["C", 0.5, 0.1667, 0.4894], ["C", 0.6667, 0.5, 0.4894], ["C", 0.8333, 0.8333, 0.4894], ["C", 0.6667, 1.0, 0.4894], ["C", 0.8333, 0.3333, 0.4894], ["C", 0.0, 0.6667, 0.4894], ["C", 0.0, 0.1667, 0.4894], ["Si", 0.1667, 0.5, 0.4512], ["Si", 0.3333, 0.8333, 0.4512], ["Si", 0.1667, 1.0, 0.4512], ["Si", 0.3333, 0.3333, 0.4512], ["Si", 0.5, 0.6667, 0.4512], ["Si", 0.5, 0.1667, 0.4512], ["Si", 0.6667, 0.5, 0.4512], ["Si", 0.8333, 0.8333, 0.4512], ["Si", 0.6667, 1.0, 0.4512], ["Si", 0.8333, 0.3333, 0.4512], ["Si", 0.0, 0.6667, 0.4512], ["Si", 0.0, 0.1667, 0.4512], ["C", 0.1667, 0.6667, 0.4385], ["C", 0.3333, 0.0, 0.4385], ["C", 0.1667, 0.1667, 0.4385], ["C", 0.3333, 0.5, 0.4385], ["C", 0.5, 0.8333, 0.4385], ["C", 0.5, 0.3333, 0.4385], ["C", 0.6667, 0.6667, 0.4385], ["C", 0.8333, 0.0, 0.4385], ["C", 0.6667, 0.1667, 0.4385], ["C", 0.8333, 0.5, 0.4385], ["C", 0.0, 0.8333, 0.4385], ["C", 0.0, 0.3333, 0.4385], ["Si", 0.1667, 0.6667, 0.4004], ["Si", 0.3333, 0.0, 0.4004], ["Si", 0.1667, 0.1667, 0.4004], ["Si", 0.3333, 0.5, 0.4004], ["Si", 0.5, 0.8333, 0.4004], ["Si", 0.5, 0.3333, 0.4004], ["Si", 0.6667, 0.6667, 0.4004], ["Si", 0.8333, 0.0, 0.4004], ["Si", 0.6667, 0.1667, 0.4004], ["Si", 0.8333, 0.5, 0.4004], ["Si", 0.0, 0.8333, 0.4004], ["Si", 0.0, 0.3333, 0.4004], ["C", 1.0, 0.5, 0.3878], ["C", 0.1667, 0.8333, 0.3878], ["C", 0.0, 0.0, 0.3878], ["C", 0.1667, 0.3333, 0.3878], ["C", 0.3333, 0.6667, 0.3878], ["C", 0.3333, 0.1667, 0.3878], ["C", 0.5, 0.5, 0.3878], ["C", 0.6667, 0.8333, 0.3878], ["C", 0.5, 1.0, 0.3878], ["C", 0.6667, 0.3333, 0.3878], ["C", 0.8333, 0.6667, 0.3878], ["C", 0.8333, 0.1667, 0.3878], ["Si", 1.0, 0.5, 0.3496], ["Si", 0.1667, 0.8333, 0.3496], ["Si", 0.0, 0.0, 0.3496], ["Si", 0.1667, 0.3333, 0.3496], ["Si", 0.3333, 0.6667, 0.3496], ["Si", 0.3333, 0.1667, 0.3496], ["Si", 0.5, 0.5, 0.3496], ["Si", 0.6667, 0.8333, 0.3496], ["Si", 0.5, 1.0, 0.3496], ["Si", 0.6667, 0.3333, 0.3496], ["Si", 0.8333, 0.6667, 0.3496], ["Si", 0.8333, 0.1667, 0.3496], ["C", 0.1667, 0.6667, 0.3369], ["C", 0.3333, 0.0, 0.3369], ["C", 0.1667, 0.1667, 0.3369], ["C", 0.3333, 0.5, 0.3369], ["C", 0.5, 0.8333, 0.3369], ["C", 0.5, 0.3333, 0.3369], ["C", 0.6667, 0.6667, 0.3369], ["C", 0.8333, 0.0, 0.3369], ["C", 0.6667, 0.1667, 0.3369], ["C", 0.8333, 0.5, 0.3369], ["C", 0.0, 0.8333, 0.3369], ["C", 0.0, 0.3333, 0.3369], ["H", 0.1667, 0.6667, 0.3153], ["H", 0.3333, 0.0, 0.3153], ["H", 0.1667, 0.1667, 0.3153], ["H", 0.3333, 0.5, 0.3153], ["H", 0.5, 0.8333, 0.3153], ["H", 0.5, 0.3333, 0.3153], ["H", 0.6667, 0.6667, 0.3153], ["H", 0.8333, 0.0, 0.3153], ["H", 0.6667, 0.1667, 0.3153], ["H", 0.8333, 0.5, 0.3153], ["H", 0.0, 0.8333, 0.3153], ["H", 0.0, 0.3333, 0.3153], ["Si", 0.0059, 0.5066, 0.9971], ["Si", 0.1661, 0.8356, 0.0002], ["Si", 0.0, 0.9993, 0.9963], ["Si", 0.1657, 0.3337, 0.9987], ["Si", 0.3399, 0.665, 0.0015], ["Si", 0.3337, 0.171, 0.9999], ["Si", 0.4996, 0.5001, 0.0002], ["Si", 0.6682, 0.843, 0.0008], ["Si", 0.4948, 0.9974, 0.0004], ["Si", 0.6671, 0.3348, 0.9988], ["Si", 0.8304, 0.667, 0.0006], ["Si", 0.8329, 0.1702, 0.9993], ["C", 0.1714, 0.6704, 0.0122], ["C", 0.3317, 0.0029, 0.0125], ["C", 0.1653, 0.1665, 0.0116], ["C", 0.3322, 0.4957, 0.0132], ["C", 0.5007, 0.8362, 0.0138], ["C", 0.5016, 0.3349, 0.0125], ["C", 0.6648, 0.6706, 0.0123], ["C", 0.8378, 0.0054, 0.012], ["C", 0.6646, 0.1663, 0.0119], ["C", 0.8346, 0.5008, 0.0118], ["C", 0.9988, 0.8342, 0.0121], ["C", 0.0004, 0.3368, 0.0113], ["Si", 0.1669, 0.667, 0.0504], ["Si", 0.3329, 0.0005, 0.0508], ["Si", 0.1659, 0.1663, 0.0501], ["Si", 0.3327, 0.4984, 0.051], ["Si", 0.5002, 0.8341, 0.0513], ["Si", 0.5003, 0.3335, 0.0507], ["Si", 0.6662, 0.6673, 0.0507], ["Si", 0.8351, 0.0015, 0.0503], ["Si", 0.6665, 0.1667, 0.0504], ["Si", 0.8338, 0.4998, 0.0502], ["Si", 0.9999, 0.834, 0.0504], ["Si", 0.0001, 0.3341, 0.05], ["C", 0.1667, 0.5, 0.0634], ["C", 0.3333, 0.8333, 0.0634], ["C", 0.1667, 1.0, 0.0634], ["C", 0.3333, 0.3333, 0.0634], ["C", 0.5, 0.6667, 0.0634], ["C", 0.5, 0.1667, 0.0634], ["C", 0.6667, 0.5, 0.0634], ["C", 0.8333, 0.8333, 0.0634], ["C", 0.6667, 1.0, 0.0634], ["C", 0.8333, 0.3333, 0.0634], ["C", 0.0, 0.6667, 0.0634], ["C", 0.0, 0.1667, 0.0634], ["Si", 0.1667, 0.5, 0.1016], ["Si", 0.3333, 0.8333, 0.1016], ["Si", 0.1667, 1.0, 0.1016], ["Si", 0.3333, 0.3333, 0.1016], ["Si", 0.5, 0.6667, 0.1016], ["Si", 0.5, 0.1667, 0.1016], ["Si", 0.6667, 0.5, 0.1016], ["Si", 0.8333, 0.8333, 0.1016], ["Si", 0.6667, 1.0, 0.1016], ["Si", 0.8333, 0.3333, 0.1016], ["Si", 0.0, 0.6667, 0.1016], ["Si", 0.0, 0.1667, 0.1016], ["C", 0.1667, 0.6667, 0.1143], ["C", 0.3333, 0.0, 0.1143], ["C", 0.1667, 0.1667, 0.1143], ["C", 0.3333, 0.5, 0.1143], ["C", 0.5, 0.8333, 0.1143], ["C", 0.5, 0.3333, 0.1143], ["C", 0.6667, 0.6667, 0.1143], ["C", 0.8333, 0.0, 0.1143], ["C", 0.6667, 0.1667, 0.1143], ["C", 0.8333, 0.5, 0.1143], ["C", 0.0, 0.8333, 0.1143], ["C", 0.0, 0.3333, 0.1143], ["Si", 0.1667, 0.6667, 0.1524], ["Si", 0.3333, 0.0, 0.1524], ["Si", 0.1667, 0.1667, 0.1524], ["Si", 0.3333, 0.5, 0.1524], ["Si", 0.5, 0.8333, 0.1524], ["Si", 0.5, 0.3333, 0.1524], ["Si", 0.6667, 0.6667, 0.1524], ["Si", 0.8333, 0.0, 0.1524], ["Si", 0.6667, 0.1667, 0.1524], ["Si", 0.8333, 0.5, 0.1524], ["Si", 0.0, 0.8333, 0.1524], ["Si", 0.0, 0.3333, 0.1524], ["C", 1.0, 0.5, 0.165], ["C", 0.1667, 0.8333, 0.165], ["C", 0.0, 0.0, 0.165], ["C", 0.1667, 0.3333, 0.165], ["C", 0.3333, 0.6667, 0.165], ["C", 0.3333, 0.1667, 0.165], ["C", 0.5, 0.5, 0.165], ["C", 0.6667, 0.8333, 0.165], ["C", 0.5, 1.0, 0.165], ["C", 0.6667, 0.3333, 0.165], ["C", 0.8333, 0.6667, 0.165], ["C", 0.8333, 0.1667, 0.165], ["Si", 1.0, 0.5, 0.2032], ["Si", 0.1667, 0.8333, 0.2032], ["Si", 0.0, 0.0, 0.2032], ["Si", 0.1667, 0.3333, 0.2032], ["Si", 0.3333, 0.6667, 0.2032], ["Si", 0.3333, 0.1667, 0.2032], ["Si", 0.5, 0.5, 0.2032], ["Si", 0.6667, 0.8333, 0.2032], ["Si", 0.5, 1.0, 0.2032], ["Si", 0.6667, 0.3333, 0.2032], ["Si", 0.8333, 0.6667, 0.2032], ["Si", 0.8333, 0.1667, 0.2032], ["C", 0.1667, 0.6667, 0.2159], ["C", 0.3333, 0.0, 0.2159], ["C", 0.1667, 0.1667, 0.2159], ["C", 0.3333, 0.5, 0.2159], ["C", 0.5, 0.8333, 0.2159], ["C", 0.5, 0.3333, 0.2159], ["C", 0.6667, 0.6667, 0.2159], ["C", 0.8333, 0.0, 0.2159], ["C", 0.6667, 0.1667, 0.2159], ["C", 0.8333, 0.5, 0.2159], ["C", 0.0, 0.8333, 0.2159], ["C", 0.0, 0.3333, 0.2159], ["H", 0.1667, 0.6667, 0.2375], ["H", 0.3333, 0.0, 0.2375], ["H", 0.1667, 0.1667, 0.2375], ["H", 0.3333, 0.5, 0.2375], ["H", 0.5, 0.8333, 0.2375], ["H", 0.5, 0.3333, 0.2375], ["H", 0.6667, 0.6667, 0.2375], ["H", 0.8333, 0.0, 0.2375], ["H", 0.6667, 0.1667, 0.2375], ["H", 0.8333, 0.5, 0.2375], ["H", 0.0, 0.8333, 0.2375], ["H", 0.0, 0.3333, 0.2375], ["O", 0.1622, 0.8377, 0.5859], ["O", 0.1771, 0.1537, 0.8585], ["N", 0.7064, 0.1352, 0.8527], ["O", 0.439, 0.161, 0.8626], ["O", 0.225, 0.998, 0.747], ["Zn", 0.2766, 0.0801, 0.8369], ["Zn", 0.8219, 0.4665, 0.7317], ["Zn", 0.6445, 0.0016, 0.9463], ["O", 0.198, 0.3782, 0.6513], ["Zn", 0.2045, 0.2125, 0.6728], ["O", 0.954, 0.6385, 0.9116], ["O", 0.3332, 0.7806, 0.8592], ["La", 0.4384, 0.6146, 0.8824], ["Zn", 0.3044, 0.1899, 0.8915], ["N", 0.8489, 0.3141, 0.6458], ["Zn", 0.7149, 0.1801, 0.6731], ["O", 0.6664, 0.6591, 0.8938], ["La", 0.5537, 0.3667, 0.7813], ["N", 0.7685, 0.305, 0.7081], ["O", 0.3277, 0.2251, 0.8033], ["O", 0.5028, 0.4975, 0.967], ["O", 0.9885, 0.9668, 0.7797], ["Zn", 0.677, 0.9973, 0.6051], ["Zn", 0.155, 0.3577, 0.906], ["O", 0.581, 0.1708, 0.7613], ["O", 0.6017, 0.9789, 0.6821], ["O", 0.0784, 0.6161, 0.8182], ["O", 0.166, 0.3305, 0.9654], ["O", 0.3399, 0.1791, 0.966], ["O", 0.6616, 0.3271, 0.9657], ["Zn", 0.5155, 0.8098, 0.7079], ["Zn", 0.8763, 0.2059, 0.8753], ["Zn", 0.8095, 0.4831, 0.6515], ["La", 0.035, 0.0551, 0.7314], ["N", 0.9662, 0.6904, 0.6437], ["La", 0.3775, 0.3347, 0.6223], ["Zn", 0.3117, 0.5886, 0.6631], ["O", 0.8186, 0.6649, 0.9676], ["La", 0.9359, 0.883, 0.6662], ["O", 0.4353, 0.3363, 0.7428], ["O", 0.4252, 0.8815, 0.7324], ["Zn", 0.268, 0.9915, 0.6543], ["O", 0.0089, 0.1265, 0.6865], ["La", 0.0787, 0.6113, 0.8719], ["Zn", 0.9211, 0.0984, 0.7844], ["Zn", 0.4898, 0.9606, 0.7678], ["Zn", 0.08, 0.416, 0.7591], ["O", 0.2263, 0.9767, 0.6922], ["La", 0.0281, 0.371, 0.6919], ["Zn", 0.6356, 0.2908, 0.862], ["N", 0.1945, 0.6258, 0.687], ["Zn", 0.8234, 0.8408, 0.6045], ["Zn", 0.1635, 0.0092, 0.6039], ["O", 0.168, 0.3242, 0.5876], ["Zn", 0.8094, 0.329, 0.6079], ["N", 0.1611, 0.0804, 0.6395], ["Zn", 0.981, 0.677, 0.9501], ["Zn", 0.4787, 0.6532, 0.6032], ["O", 0.6268, 0.1389, 0.9212], ["Zn", 0.1674, 0.0081, 0.945], ["Zn", 0.4901, 0.1555, 0.9473], ["O", 0.1639, 0.3637, 0.7298], ["O", 0.3211, 0.8609, 0.6409], ["O", 0.7793, 0.4913, 0.8018], ["La", 0.2057, 0.3247, 0.8297], ["O", 0.6711, 0.3472, 0.5862], ["O", 0.3319, 0.6813, 0.5853], ["Zn", 0.7803, 0.5806, 0.8864], ["La", 0.6597, 0.6923, 0.94], ["O", 0.8314, 0.1733, 0.5859], ["La", 0.4387, 0.1622, 0.7176], ["O", 0.0305, 0.3031, 0.7925], ["O", 0.907, 0.8259, 0.7118], ["O", 0.7577, 0.5784, 0.7506], ["O", 0.9866, 0.4998, 0.5869], ["Zn", 0.4616, 0.7069, 0.8153], ["La", 0.9612, 0.7027, 0.7877], ["N", 0.0182, 0.5226, 0.9629], ["O", 0.3336, 0.1651, 0.5858], ["Zn", 0.2742, 0.799, 0.822], ["Zn", 0.3398, 0.3549, 0.946], ["La", 0.0041, 0.2063, 0.6235], ["O", 0.8271, 0.1722, 0.9655], ["O", 0.6688, 0.8627, 0.9678], ["N", 0.5017, 0.5026, 0.5872], ["O", 0.514, 0.9987, 0.5863], ["O", 0.2063, 0.5641, 0.903], ["Zn", 0.6096, 0.8662, 0.6537], ["La", 0.2727, 0.7271, 0.9398], ["Zn", 0.7437, 0.1816, 0.7385], ["O", 0.9939, 0.0005, 0.585], ["O", 0.0237, 0.5604, 0.7505], ["N", 0.9985, 0.9942, 0.9613], ["O", 0.4774, 0.9839, 0.9672], ["La", 0.8845, 0.3735, 0.8218], ["O", 0.1646, 0.8408, 0.9665], ["La", 0.4725, 0.9879, 0.8881], ["O", 0.3673, 0.6593, 0.9695], ["Zn", 0.0025, 0.664, 0.6071], ["Zn", 0.5583, 0.5346, 0.6728], ["N", 0.5375, 0.6378, 0.7044], ["Zn", 0.1356, 0.7023, 0.6584], ["Zn", 0.3399, 0.8456, 0.6043], ["O", 0.8424, 0.0884, 0.749], ["O", 0.8385, 0.6815, 0.5857], ["O", 0.5074, 0.8114, 0.9143], ["Zn", 0.377, 0.4478, 0.7202], ["O", 0.3926, 0.3219, 0.6873], ["N", 0.4751, 0.8727, 0.802], ["Zn", 0.9884, 0.1564, 0.9483], ["O", 0.4778, 0.6712, 0.6415], ["O", 0.1872, 0.9144, 0.813], ["La", 0.8428, 0.3668, 0.9328], ["O", 0.426, 0.5488, 0.8331], ["Zn", 0.6733, 0.5212, 0.606], ["La", 0.1801, 0.7797, 0.7215], ["Zn", 0.2052, 0.0475, 0.7835], ["N", 0.815, 0.4542, 0.8654], ["O", 0.6548, 0.826, 0.5835], ["N", 0.342, 0.3749, 0.9066], ["N", 0.7891, 0.9489, 0.6326], ["O", 0.0464, 0.3723, 0.8559], ["N", 0.6221, 0.4651, 0.6433], ["Zn", 0.604, 0.0046, 0.8269], ["O", 0.2999, 0.0292, 0.9155], ["Zn", 0.7127, 0.6771, 0.7235], ["O", 0.9537, 0.2321, 0.9114]]}, "structure_after_r2scan": {"lattice_angstrom": [[9.228, 5.328, 0.0], [-9.228, 5.328, 0.0], [0.0, 0.0, 49.576]], "sites_fractional": [["Si", 0.9976, 0.4983, 0.5538], ["Si", 0.1659, 0.833, 0.552], ["Si", 0.9995, 0.0016, 0.5519], ["Si", 0.1684, 0.332, 0.5548], ["Si", 0.3311, 0.666, 0.5526], ["Si", 0.3346, 0.1664, 0.5528], ["Si", 0.4993, 0.4985, 0.5534], ["Si", 0.6623, 0.8298, 0.5504], ["Si", 0.5031, 0.0003, 0.5531], ["Si", 0.6659, 0.3345, 0.5533], ["Si", 0.8332, 0.6681, 0.5519], ["Si", 0.8338, 0.168, 0.5524], ["C", 0.1639, 0.6652, 0.5406], ["C", 0.3347, 0.999, 0.5406], ["C", 0.1674, 0.1667, 0.5403], ["C", 0.3323, 0.4995, 0.5408], ["C", 0.4976, 0.8327, 0.5394], ["C", 0.4999, 0.3326, 0.5403], ["C", 0.6665, 0.6654, 0.5395], ["C", 0.8317, 0.9999, 0.54], ["C", 0.6673, 0.1681, 0.5405], ["C", 0.833, 0.5007, 0.5404], ["C", 0.0001, 0.8344, 0.54], ["C", 0.0016, 0.3338, 0.5411], ["Si", 0.1659, 0.666, 0.5021], ["Si", 0.3338, 0.9998, 0.5022], ["Si", 0.167, 0.1671, 0.5022], ["Si", 0.3329, 0.4995, 0.5025], ["Si", 0.4992, 0.8331, 0.5017], ["Si", 0.5, 0.3332, 0.5022], ["Si", 0.6664, 0.6658, 0.5017], ["Si", 0.8332, 0.0003, 0.5018], ["Si", 0.6665, 0.167, 0.5022], ["Si", 0.8331, 0.5, 0.5022], ["Si", 0.0001, 0.8334, 0.5018], ["Si", 0.0007, 0.3336, 0.5025], ["C", 0.1667, 0.5, 0.4894], ["C", 0.3333, 0.8333, 0.4894], ["C", 0.1667, 1.0, 0.4894], ["C", 0.3333, 0.3333, 0.4894], ["C", 0.5, 0.6667, 0.4894], ["C", 0.5, 0.1667, 0.4894], ["C", 0.6667, 0.5, 0.4894], ["C", 0.8333, 0.8333, 0.4894], ["C", 0.6667, 1.0, 0.4894], ["C", 0.8333, 0.3333, 0.4894], ["C", 0.0, 0.6667, 0.4894], ["C", 0.0, 0.1667, 0.4894], ["Si", 0.1667, 0.5, 0.4512], ["Si", 0.3333, 0.8333, 0.4512], ["Si", 0.1667, 1.0, 0.4512], ["Si", 0.3333, 0.3333, 0.4512], ["Si", 0.5, 0.6667, 0.4512], ["Si", 0.5, 0.1667, 0.4512], ["Si", 0.6667, 0.5, 0.4512], ["Si", 0.8333, 0.8333, 0.4512], ["Si", 0.6667, 1.0, 0.4512], ["Si", 0.8333, 0.3333, 0.4512], ["Si", 0.0, 0.6667, 0.4512], ["Si", 0.0, 0.1667, 0.4512], ["C", 0.1667, 0.6667, 0.4385], ["C", 0.3333, 0.0, 0.4385], ["C", 0.1667, 0.1667, 0.4385], ["C", 0.3333, 0.5, 0.4385], ["C", 0.5, 0.8333, 0.4385], ["C", 0.5, 0.3333, 0.4385], ["C", 0.6667, 0.6667, 0.4385], ["C", 0.8333, 0.0, 0.4385], ["C", 0.6667, 0.1667, 0.4385], ["C", 0.8333, 0.5, 0.4385], ["C", 0.0, 0.8333, 0.4385], ["C", 0.0, 0.3333, 0.4385], ["Si", 0.1667, 0.6667, 0.4004], ["Si", 0.3333, 0.0, 0.4004], ["Si", 0.1667, 0.1667, 0.4004], ["Si", 0.3333, 0.5, 0.4004], ["Si", 0.5, 0.8333, 0.4004], ["Si", 0.5, 0.3333, 0.4004], ["Si", 0.6667, 0.6667, 0.4004], ["Si", 0.8333, 0.0, 0.4004], ["Si", 0.6667, 0.1667, 0.4004], ["Si", 0.8333, 0.5, 0.4004], ["Si", 0.0, 0.8333, 0.4004], ["Si", 0.0, 0.3333, 0.4004], ["C", 1.0, 0.5, 0.3878], ["C", 0.1667, 0.8333, 0.3878], ["C", 0.0, 0.0, 0.3878], ["C", 0.1667, 0.3333, 0.3878], ["C", 0.3333, 0.6667, 0.3878], ["C", 0.3333, 0.1667, 0.3878], ["C", 0.5, 0.5, 0.3878], ["C", 0.6667, 0.8333, 0.3878], ["C", 0.5, 1.0, 0.3878], ["C", 0.6667, 0.3333, 0.3878], ["C", 0.8333, 0.6667, 0.3878], ["C", 0.8333, 0.1667, 0.3878], ["Si", 1.0, 0.5, 0.3496], ["Si", 0.1667, 0.8333, 0.3496], ["Si", 0.0, 0.0, 0.3496], ["Si", 0.1667, 0.3333, 0.3496], ["Si", 0.3333, 0.6667, 0.3496], ["Si", 0.3333, 0.1667, 0.3496], ["Si", 0.5, 0.5, 0.3496], ["Si", 0.6667, 0.8333, 0.3496], ["Si", 0.5, 1.0, 0.3496], ["Si", 0.6667, 0.3333, 0.3496], ["Si", 0.8333, 0.6667, 0.3496], ["Si", 0.8333, 0.1667, 0.3496], ["C", 0.1667, 0.6667, 0.3369], ["C", 0.3333, 0.0, 0.3369], ["C", 0.1667, 0.1667, 0.3369], ["C", 0.3333, 0.5, 0.3369], ["C", 0.5, 0.8333, 0.3369], ["C", 0.5, 0.3333, 0.3369], ["C", 0.6667, 0.6667, 0.3369], ["C", 0.8333, 0.0, 0.3369], ["C", 0.6667, 0.1667, 0.3369], ["C", 0.8333, 0.5, 0.3369], ["C", 0.0, 0.8333, 0.3369], ["C", 0.0, 0.3333, 0.3369], ["H", 0.1667, 0.6667, 0.3153], ["H", 0.3333, 0.0, 0.3153], ["H", 0.1667, 0.1667, 0.3153], ["H", 0.3333, 0.5, 0.3153], ["H", 0.5, 0.8333, 0.3153], ["H", 0.5, 0.3333, 0.3153], ["H", 0.6667, 0.6667, 0.3153], ["H", 0.8333, 0.0, 0.3153], ["H", 0.6667, 0.1667, 0.3153], ["H", 0.8333, 0.5, 0.3153], ["H", 0.0, 0.8333, 0.3153], ["H", 0.0, 0.3333, 0.3153], ["Si", 0.0041, 0.504, 0.9978], ["Si", 0.1658, 0.8326, 0.0005], ["Si", 0.0007, 0.9973, 0.997], ["Si", 0.1653, 0.332, 0.9992], ["Si", 0.3396, 0.6639, 0.0018], ["Si", 0.3336, 0.1689, 0.0004], ["Si", 0.4982, 0.4974, 0.0006], ["Si", 0.6681, 0.841, 0.0013], ["Si", 0.4944, 0.9955, 0.0009], ["Si", 0.6661, 0.3321, 0.9988], ["Si", 0.829, 0.6649, 0.0006], ["Si", 0.8333, 0.1685, 0.0001], ["C", 0.1708, 0.668, 0.0123], ["C", 0.331, 0.0007, 0.0127], ["C", 0.1655, 0.1653, 0.0119], ["C", 0.3317, 0.4947, 0.0134], ["C", 0.5006, 0.8346, 0.014], ["C", 0.5016, 0.333, 0.0127], ["C", 0.6641, 0.6686, 0.0124], ["C", 0.8378, 0.0035, 0.0123], ["C", 0.6644, 0.1648, 0.0121], ["C", 0.8331, 0.499, 0.0118], ["C", 0.9983, 0.8314, 0.0121], ["C", 0.0003, 0.3353, 0.0118], ["Si", 0.167, 0.6666, 0.0505], ["Si", 0.3327, 0.0001, 0.0508], ["Si", 0.166, 0.1661, 0.0502], ["Si", 0.3325, 0.4981, 0.051], ["Si", 0.5002, 0.8338, 0.0514], ["Si", 0.5003, 0.3332, 0.0507], ["Si", 0.666, 0.667, 0.0507], ["Si", 0.8351, 0.001, 0.0505], ["Si", 0.6663, 0.1664, 0.0505], ["Si", 0.8334, 0.4993, 0.0502], ["Si", 0.9997, 0.8334, 0.0504], ["Si", 0.0002, 0.3339, 0.0502], ["C", 0.1667, 0.5, 0.0634], ["C", 0.3333, 0.8333, 0.0634], ["C", 0.1667, 1.0, 0.0634], ["C", 0.3333, 0.3333, 0.0634], ["C", 0.5, 0.6667, 0.0634], ["C", 0.5, 0.1667, 0.0634], ["C", 0.6667, 0.5, 0.0634], ["C", 0.8333, 0.8333, 0.0634], ["C", 0.6667, 1.0, 0.0634], ["C", 0.8333, 0.3333, 0.0634], ["C", 0.0, 0.6667, 0.0634], ["C", 0.0, 0.1667, 0.0634], ["Si", 0.1667, 0.5, 0.1016], ["Si", 0.3333, 0.8333, 0.1016], ["Si", 0.1667, 1.0, 0.1016], ["Si", 0.3333, 0.3333, 0.1016], ["Si", 0.5, 0.6667, 0.1016], ["Si", 0.5, 0.1667, 0.1016], ["Si", 0.6667, 0.5, 0.1016], ["Si", 0.8333, 0.8333, 0.1016], ["Si", 0.6667, 1.0, 0.1016], ["Si", 0.8333, 0.3333, 0.1016], ["Si", 0.0, 0.6667, 0.1016], ["Si", 0.0, 0.1667, 0.1016], ["C", 0.1667, 0.6667, 0.1143], ["C", 0.3333, 0.0, 0.1143], ["C", 0.1667, 0.1667, 0.1143], ["C", 0.3333, 0.5, 0.1143], ["C", 0.5, 0.8333, 0.1143], ["C", 0.5, 0.3333, 0.1143], ["C", 0.6667, 0.6667, 0.1143], ["C", 0.8333, 0.0, 0.1143], ["C", 0.6667, 0.1667, 0.1143], ["C", 0.8333, 0.5, 0.1143], ["C", 0.0, 0.8333, 0.1143], ["C", 0.0, 0.3333, 0.1143], ["Si", 0.1667, 0.6667, 0.1524], ["Si", 0.3333, 0.0, 0.1524], ["Si", 0.1667, 0.1667, 0.1524], ["Si", 0.3333, 0.5, 0.1524], ["Si", 0.5, 0.8333, 0.1524], ["Si", 0.5, 0.3333, 0.1524], ["Si", 0.6667, 0.6667, 0.1524], ["Si", 0.8333, 0.0, 0.1524], ["Si", 0.6667, 0.1667, 0.1524], ["Si", 0.8333, 0.5, 0.1524], ["Si", 0.0, 0.8333, 0.1524], ["Si", 0.0, 0.3333, 0.1524], ["C", 1.0, 0.5, 0.165], ["C", 0.1667, 0.8333, 0.165], ["C", 0.0, 0.0, 0.165], ["C", 0.1667, 0.3333, 0.165], ["C", 0.3333, 0.6667, 0.165], ["C", 0.3333, 0.1667, 0.165], ["C", 0.5, 0.5, 0.165], ["C", 0.6667, 0.8333, 0.165], ["C", 0.5, 1.0, 0.165], ["C", 0.6667, 0.3333, 0.165], ["C", 0.8333, 0.6667, 0.165], ["C", 0.8333, 0.1667, 0.165], ["Si", 1.0, 0.5, 0.2032], ["Si", 0.1667, 0.8333, 0.2032], ["Si", 0.0, 0.0, 0.2032], ["Si", 0.1667, 0.3333, 0.2032], ["Si", 0.3333, 0.6667, 0.2032], ["Si", 0.3333, 0.1667, 0.2032], ["Si", 0.5, 0.5, 0.2032], ["Si", 0.6667, 0.8333, 0.2032], ["Si", 0.5, 1.0, 0.2032], ["Si", 0.6667, 0.3333, 0.2032], ["Si", 0.8333, 0.6667, 0.2032], ["Si", 0.8333, 0.1667, 0.2032], ["C", 0.1667, 0.6667, 0.2159], ["C", 0.3333, 0.0, 0.2159], ["C", 0.1667, 0.1667, 0.2159], ["C", 0.3333, 0.5, 0.2159], ["C", 0.5, 0.8333, 0.2159], ["C", 0.5, 0.3333, 0.2159], ["C", 0.6667, 0.6667, 0.2159], ["C", 0.8333, 0.0, 0.2159], ["C", 0.6667, 0.1667, 0.2159], ["C", 0.8333, 0.5, 0.2159], ["C", 0.0, 0.8333, 0.2159], ["C", 0.0, 0.3333, 0.2159], ["H", 0.1667, 0.6667, 0.2375], ["H", 0.3333, 0.0, 0.2375], ["H", 0.1667, 0.1667, 0.2375], ["H", 0.3333, 0.5, 0.2375], ["H", 0.5, 0.8333, 0.2375], ["H", 0.5, 0.3333, 0.2375], ["H", 0.6667, 0.6667, 0.2375], ["H", 0.8333, 0.0, 0.2375], ["H", 0.6667, 0.1667, 0.2375], ["H", 0.8333, 0.5, 0.2375], ["H", 0.0, 0.8333, 0.2375], ["H", 0.0, 0.3333, 0.2375], ["O", 0.1628, 0.8328, 0.5861], ["O", 0.1789, 0.1337, 0.859], ["N", 0.7052, 0.1175, 0.8528], ["O", 0.4422, 0.1475, 0.8638], ["O", 0.2303, 0.9799, 0.7474], ["Zn", 0.2838, 0.0646, 0.8375], ["Zn", 0.8272, 0.4505, 0.7318], ["Zn", 0.6495, 0.0039, 0.9484], ["O", 0.1994, 0.3629, 0.6518], ["Zn", 0.2086, 0.1944, 0.6723], ["O", 0.9701, 0.6384, 0.9113], ["O", 0.3402, 0.7655, 0.859], ["La", 0.4389, 0.5972, 0.8822], ["Zn", 0.3106, 0.1791, 0.892], ["N", 0.8517, 0.3025, 0.6456], ["Zn", 0.7187, 0.168, 0.6724], ["O", 0.6681, 0.6427, 0.8947], ["La", 0.5562, 0.3452, 0.7814], ["N", 0.7738, 0.2886, 0.7084], ["O", 0.3331, 0.2039, 0.8041], ["O", 0.4981, 0.4912, 0.9674], ["O", 0.9936, 0.9477, 0.7804], ["Zn", 0.6761, 0.9932, 0.6047], ["Zn", 0.1529, 0.3375, 0.9049], ["O", 0.589, 0.153, 0.7618], ["O", 0.6045, 0.9685, 0.6828], ["O", 0.0784, 0.5978, 0.8185], ["O", 0.1639, 0.3277, 0.9658], ["O", 0.3396, 0.1746, 0.9665], ["O", 0.6607, 0.3211, 0.9654], ["Zn", 0.5204, 0.7948, 0.7076], ["Zn", 0.8741, 0.19, 0.8758], ["Zn", 0.8119, 0.471, 0.6511], ["La", 0.0419, 0.0368, 0.7309], ["N", 0.9708, 0.6805, 0.6442], ["La", 0.3798, 0.3266, 0.6214], ["Zn", 0.3127, 0.5735, 0.6626], ["O", 0.8135, 0.6615, 0.9675], ["La", 0.9311, 0.8684, 0.6651], ["O", 0.4363, 0.3182, 0.7434], ["O", 0.4285, 0.8637, 0.7324], ["Zn", 0.2679, 0.9752, 0.6539], ["O", 0.014, 0.11, 0.6874], ["La", 0.0819, 0.5972, 0.8721], ["Zn", 0.9293, 0.0814, 0.7834], ["Zn", 0.4934, 0.9425, 0.7677], ["Zn", 0.0793, 0.3976, 0.7592], ["O", 0.2359, 0.9673, 0.6924], ["La", 0.0325, 0.3526, 0.6916], ["Zn", 0.6391, 0.2751, 0.8634], ["N", 0.1965, 0.6093, 0.687], ["Zn", 0.8208, 0.837, 0.6037], ["Zn", 0.1629, 0.0025, 0.6032], ["O", 0.1689, 0.321, 0.5877], ["Zn", 0.8114, 0.3233, 0.6074], ["N", 0.1613, 0.0655, 0.6396], ["Zn", 0.9758, 0.6747, 0.9502], ["Zn", 0.4788, 0.6482, 0.6033], ["O", 0.6313, 0.1283, 0.9213], ["Zn", 0.1693, 0.0022, 0.9459], ["Zn", 0.487, 0.1474, 0.9469], ["O", 0.1654, 0.3447, 0.7306], ["O", 0.3286, 0.8483, 0.6412], ["O", 0.7792, 0.4764, 0.8032], ["La", 0.2037, 0.3001, 0.8298], ["O", 0.6705, 0.3419, 0.5866], ["O", 0.3309, 0.6746, 0.5857], ["Zn", 0.7873, 0.5702, 0.8872], ["La", 0.648, 0.6844, 0.9407], ["O", 0.8319, 0.1679, 0.5861], ["La", 0.4451, 0.1497, 0.7167], ["O", 0.0273, 0.2827, 0.7928], ["O", 0.9148, 0.8079, 0.7112], ["O", 0.7632, 0.5623, 0.7507], ["O", 0.987, 0.4947, 0.5871], ["Zn", 0.4569, 0.684, 0.8144], ["La", 0.9634, 0.6849, 0.788], ["N", 0.0145, 0.5196, 0.9634], ["O", 0.3336, 0.1597, 0.5858], ["Zn", 0.2751, 0.7792, 0.8218], ["Zn", 0.3351, 0.3451, 0.9467], ["La", 0.0052, 0.197, 0.6225], ["O", 0.8307, 0.1714, 0.9663], ["O", 0.6703, 0.8605, 0.9682], ["N", 0.5029, 0.4973, 0.5877], ["O", 0.5129, 0.9967, 0.5866], ["O", 0.2026, 0.5436, 0.903], ["Zn", 0.6048, 0.8585, 0.6528], ["La", 0.2612, 0.7096, 0.9397], ["Zn", 0.7466, 0.1596, 0.7379], ["O", 0.9937, 0.9983, 0.5853], ["O", 0.0285, 0.5456, 0.7513], ["N", 0.0005, 0.9897, 0.962], ["O", 0.4778, 0.981, 0.9676], ["La", 0.8854, 0.3553, 0.8225], ["O", 0.164, 0.8331, 0.9667], ["La", 0.4747, 0.9719, 0.8895], ["O", 0.366, 0.6582, 0.9697], ["Zn", 0.0026, 0.6596, 0.6068], ["Zn", 0.5614, 0.5239, 0.6732], ["N", 0.541, 0.6222, 0.7055], ["Zn", 0.1388, 0.6848, 0.6576], ["Zn", 0.3396, 0.8408, 0.6038], ["O", 0.8428, 0.0641, 0.749], ["O", 0.8397, 0.6785, 0.5861], ["O", 0.499, 0.787, 0.9136], ["Zn", 0.3787, 0.4294, 0.7202], ["O", 0.3933, 0.307, 0.6883], ["N", 0.4734, 0.8531, 0.8021], ["Zn", 0.9881, 0.1487, 0.9486], ["O", 0.4824, 0.6583, 0.6422], ["O", 0.1897, 0.8969, 0.8142], ["La", 0.847, 0.3592, 0.9335], ["O", 0.4211, 0.5263, 0.8324], ["Zn", 0.6754, 0.5167, 0.6061], ["La", 0.1856, 0.7656, 0.7212], ["Zn", 0.2115, 0.0272, 0.7839], ["N", 0.8194, 0.4357, 0.8677], ["O", 0.653, 0.8222, 0.5837], ["N", 0.3422, 0.3616, 0.9071], ["N", 0.7884, 0.9419, 0.6328], ["O", 0.0469, 0.3516, 0.856], ["N", 0.6238, 0.4539, 0.6438], ["Zn", 0.6015, 0.9813, 0.8278], ["O", 0.3091, 0.0238, 0.9172], ["Zn", 0.7198, 0.6614, 0.7231], ["O", 0.952, 0.2167, 0.9116]]}, "definitions": "The barrier for holes is the channel's valence edge less the insulator's, and that for electrons is the insulator's conduction edge less the channel's. By our own rule, the glass's valence edge passes over one filled level for every 20 anions, which in oxides usually puts it 0.2 to 0.7 eV under the highest, and with nitrogen can put it further. Its conduction edge passes over up to as many empty levels that are spread over fewer than ten atoms.", "run_times": ["r²SCAN and HSE06 on the channel's crystal (8 atoms): 8 s on 16 vCPUs (Intel Xeon).", "melt, quench and vibrations of the glass with PET-MAD, 6 runs (123 atoms): 1,294 to 2,253 s each on 4 vCPUs (Intel Xeon).", "r²SCAN relaxation of the glass in the DFT code, 6 runs (123 atoms): 204 to 698 s each on 16 vCPUs (AMD EPYC, Intel Xeon).", "levels of the glass in the DFT code, once with HSE06 and twice with dielectric-dependent PBE0, 6 runs (123 atoms): 551 to 966 s each on 16 vCPUs (AMD EPYC, Intel Xeon).", "melt and quench of the insulator on the channel with PET-MAD, 10 runs (295 atoms): 627 to 1,708 s each on 16 vCPUs (AMD EPYC, Intel Xeon).", "r²SCAN relaxation of the stack in the DFT code, 10 runs (391 atoms): 242 to 934 s each on 16 vCPUs (AMD EPYC, Intel Xeon)."]}